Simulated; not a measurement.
{"formula": "BiCoO(PO4)", "space_group": "P2_1/c", "property": "magnetic ordering temperature, exchange couplings and magnons", "method": {"name": "r²SCAN+U (U = 2.3 eV on Co) fit to collinear orders' energies, with a classical Monte Carlo", "program": "The DFT code and UppASD 6.0.2", "known_error": "On oxides and fluorides with a U it was mostly too low, and came within a quarter of the measured ordering temperature for 7 of 9 in our first test but only 1 of 11 in a second, where it gave 0.1 to 2 times the measured one, and it was far too high for a ferromagnetic iodide."}, "notes": ["The couplings are from the energies of collinear orders, with the relaxed crystal held. 18 runs were made, in cells of up to 64 atoms. The k-meshes have 12 to 24 points.", "The magnons are from linear spin-wave theory without anisotropy.", "The Curie–Weiss temperature is much rougher than an ordering temperature, and can have the wrong sign where couplings compete.", "A coupling's neighbours are the number of such pairs that an atom of its first site has, on average.", "With the same couplings, quantum spins S would have mean-field and Curie–Weiss temperatures (S + 1)/S times as large as these classical ones.", "With a U the couplings and magnons may still be too strong. Classical spins order too low, which can hide that in the temperature.", "The values leave out spin–orbit coupling.", "The remaining notes are on the crystal's structure and ground state.", "In our tests on oxides, the gap in r²SCAN with a U missed measured ones by 0.5 eV on average, and was about as often too wide as too narrow.", "With spin–orbit coupling a gap in r²SCAN+U is usually too narrow, so it needn't be nearer the real one than the gap without.", "r²SCAN+U can choose the wrong magnetic order, or give one to a crystal that really has none."], "caution": "The crystal's structure or ground state is in some doubt; see the notes after the results.", "structure": {"cell": {"a": 5.235, "b": 11.307, "c": 7.555, "beta": 113.29}, "sites": [["Bi", "4e", 0.075, 0.0992, 0.1902], ["Co", "4e", 0.4417, 0.0838, 0.817], ["P", "4e", 0.1892, 0.6513, 0.9765], ["O", "4e", 0.1287, 0.1723, 0.6114], ["O", "4e", 0.2388, 0.0222, 0.9843], ["O", "4e", 0.2706, 0.5821, 0.1666], ["O", "4e", 0.283, 0.5811, 0.8375], ["O", "4e", 0.3184, 0.7238, 0.5105]], "relaxed_in": "r²SCAN+U (U = 2.3 eV on Co)", "starting_structure": "a measured one from the Crystallography Open Database"}, "values": {"neel_temperature_K": 9.9, "mean_field_temperature_K": 14, "curie_weiss_temperature_K": -6.9, "model_keeps_the_order": true, "magnon_bandwidth_meV": 3.2, "fastest_magnon_speed_km_per_s": 1.4, "slowest_magnon_speed_km_per_s": 0.54, "mean_spins_with_what_they_induce_μB": {"Co": 3.0}, "chief_couplings": [{"pair": "Co–Co", "distance_Å": 3.21, "neighbours": 1, "spins": "parallel", "J_meV": 0.88}, {"pair": "Co–Co", "distance_Å": 5.23, "neighbours": 2, "spins": "opposed", "J_meV": -0.08}, {"pair": "Co–Co", "distance_Å": 5.33, "neighbours": 2, "spins": "parallel", "J_meV": -0.03}, {"pair": "Co–Co", "distance_Å": 5.41, "neighbours": 1, "spins": "parallel", "J_meV": 0.07}, {"pair": "Co–Co", "distance_Å": 5.51, "neighbours": 1, "spins": "opposed", "J_meV": -0.69}, {"pair": "Co–Co", "distance_Å": 5.71, "neighbours": 1, "spins": "opposed", "J_meV": -0.83}, {"pair": "Co–Co", "distance_Å": 5.82, "neighbours": 2, "spins": "parallel", "J_meV": 0.03}, {"pair": "Co–Co", "distance_Å": 6.34, "neighbours": 2, "spins": "opposed", "J_meV": -0.52}, {"pair": "Co–Co", "distance_Å": 7.12, "neighbours": 2, "spins": "opposed", "J_meV": 0.0}, {"pair": "Co–Co", "distance_Å": 7.29, "neighbours": 2, "spins": "opposed", "J_meV": -0.01}]}, "ground_state": {"method": "r²SCAN+U", "program": "dft", "energy_above_hull_meV_per_atom": 0, "magnetic_order": "antiferromagnetic"}, "notes_on_the_results": {"notes": ["They are fitted to E = −Σ J e·e over pairs of unit vectors, so a positive J favours parallel spins. There are 10 couplings, out to 7.3 Å, which take in those of longer bonds. The fit has no separate term for one bond within that reach. The fit misses the energies by 0.00 meV per spin, where those energies span 3.4 meV per spin.", "All of one atom's couplings add up to: Co +3.70 meV. In such a sum each counts as positive where it favours this order. In the model, parallel spins lie 2.7 meV per spin above this order, with the structure held.", "In the model this order is stable against every small turn, so no spiral, canting or other order lies lower.", "The remaining notes are on the crystal's structure and ground state.", "The ground state's band edges weren't searched for again with spin–orbit coupling, so its gap with that may be too wide."]}, "run_times": {"this_property": ["r²SCAN+U single point, 18 runs (spin-polarised): from 17 s (32 atoms, 24 k-points) to 33 s (64 atoms, 12 k-points) on 16 vCPUs, summing to 7.7 min.", "UppASD, classical Heisenberg Monte Carlo temperature scan with the model's ground state and spin waves (8 spins and 64 couplings per cell, supercells of some thousands of spins): 21 s on 16 vCPUs (AMD EPYC).", "Together these used 2.1 vCPU-hours."]}}